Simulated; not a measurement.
{"formula": "Sr2CaCu9", "space_group": "R-3m", "property": "plasma frequency and Fermi velocity", "method": {"name": "r²SCAN", "program": "The DFT code and BoltzTraP2 26.3.1", "known_error": "In our tests on 28 metals, its plasma frequencies missed the measured ones by 13% in the median and were mostly too high, most of all in the magnets Fe and FeSn, at 1.7 and 2.6 times the measured."}, "notes": ["BoltzTraP2 interpolated the bands from 826 irreducible k-points. The sums over the Fermi surface are at 300 K, without spin–orbit coupling. The plasma frequency is Drude's, unscreened. All electrons are taken to have one mean free path λ, which isn't calculated. Correlations that make electrons heavier are left out."], "structure": {"cell": {"a": 5.225, "c": 25.592}, "sites": [["Sr", "6c", 0, 0, 0.1396], ["Ca", "3a", 0, 0, 0], ["Cu", "3b", 0, 0, 0.5], ["Cu", "6c", 0, 0, 0.3314], ["Cu", "18h", 0.1631, 0.8369, 0.4107]], "relaxed_in": "r²SCAN", "starting_structure": "a calculated one from the Alexandria database"}, "values": {"plasma_frequency_eV": 4.1, "rms_fermi_velocity_1e5_m_per_s": 4.76, "resistivity_times_mean_free_path_1e-16_ohm_m2": 16.2, "lowest_plasma_frequency_eV": 3.9, "highest_plasma_frequency_eV": 4.47, "resistivity_times_mean_free_path_along_best_axis_1e-16_ohm_m2": 14.3, "resistivity_times_mean_free_path_along_worst_axis_1e-16_ohm_m2": 17.3}, "ground_state": {"method": "r²SCAN", "program": "dft", "energy_above_hull_meV_per_atom": 81, "magnetic_order": "none"}, "notes_on_the_results": {"notes": ["The plasma frequency is 3.90 eV in the ab plane and 4.47 along c, with a root mean square of 4.10. On their own k-mesh, these sums have 0.48 states per eV and atom at the Fermi level.", "The resistivity times λ is 17.3 × 10⁻¹⁶ Ω m² in the ab plane and 14.3 along c, with a harmonic mean of 16.2."]}, "run_times": {"this_property": ["r²SCAN single point with band energies (12 atoms, 256 k-points, bands at 48 k-points): 43 s on 4 vCPUs (Intel Xeon).", "r²SCAN single point with band energies, 7 runs (12 atoms, 256 k-points): from 9 s (bands at 132 k-points) to 70 s (bands at 290 k-points) on 16 vCPUs, summing to 2.9 min.", "BoltzTraP2, band interpolation and Boltzmann transport, 4 runs (12 atoms, 7 bands): from 6 s (48 irreducible k-points) to 13 s (826 irreducible k-points) on 4 vCPUs (AMD EPYC), summing to 35 s.", "Together these used 52 vCPU-minutes."]}}